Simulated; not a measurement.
{"formula": "Cr2MnAuN", "space_group": "Pmm2", "property": "magnetic ground state among collinear orders", "method": {"name": "r²SCAN", "program": "dft", "known_error": "On metals of V to Ni other than oxides and halides in our tests, it told rightly whether a magnet has a net moment or is an antiferromagnet in 82 of 96, made strong magnets' net moments 14% too large on average, and gave moments to 13 of 22 that have no magnetic order. Its competing phases and elements may have used any of our builds. Put on one zero, their energies agreed within 0.13 meV per atom in nine of ten, but about one magnetic run in fifty ended in another state."}, "notes": ["The moments are spins alone, and a site's is that within a sphere whose radius is about 0.4 of its atom's shortest bond.", "A label such as Cr1 counts that element's sites, in the structure's order.", "The values with spin–orbit coupling rest on a further run, with no atom moved and the spins started along c. All the others leave it out.", "Plain r²SCAN's moments in the antiferromagnetic metals that we tested were about right where the measured ones are large, but 1 to 2 μB too high where those are about 2 μB or less. Plain r²SCAN also gives moments, small or large, to many metals that have no magnetic order.", "r²SCAN's large moments on Cr made several metals' volumes over 5% too large in our tests.", "r²SCAN puts the magnetic metals Cr, Fe and Co too low in energy beside many of their compounds, so this crystal's energy above the hull may be too high."], "caution": "Some of these results are doubtful; see the notes after them.", "structure": {"cell": {"a": 3.999, "b": 4.029, "c": 4.034}, "sites": [["Cr", "1a", 0, 0, 0], ["Cr", "1c", 0.5, 0, 0.4656], ["Mn", "1b", 0, 0.5, 0.5232], ["Au", "1d", 0.5, 0.5, 0.994], ["N", "1a", 0, 0, 0.5036]], "relaxed_in": "r²SCAN", "starting_structure": "a calculated one from the Alexandria database"}, "values": {"magnetic_order": "antiferromagnetic", "kind_of_order_is_decided_in_this_method": true, "net_moment_μB_per_formula_unit": 0.0, "site_moments_μB": {"Cr1": [2.6, -2.6], "Cr2": [2.58, -2.58], "Mn": [3.36, -3.36]}, "with_spin_orbit": {"sizes_of_spin_moments_μB": {"Cr": 2.59, "Mn": 3.36}}, "without_it_on_the_same_k_points": {"sizes_of_spin_moments_μB": {"Cr": 2.59, "Mn": 3.36}}, "list_of_orders": [{"order": "spins opposed in half of the Cr–Cr pairs at 2.80 Å, half of the Cr–Mn pairs at 2.86 Å, all of the bridged Cr–Cr pairs at 3.96 Å and none of the Mn–Mn pairs at 4.13 Å", "energy_meV_per_magnetic_atom": -273}, {"order": "the ground state's order (spins opposed in half of the Cr–Cr pairs at 2.80 Å, 3/4 of the Cr–Mn pairs at 2.86 Å, half of the bridged Cr–Cr pairs at 3.96 Å and none of the Mn–Mn pairs at 4.13 Å)", "energy_meV_per_magnetic_atom": -271}, {"order": "spins opposed in all of the Cr–Cr pairs at 2.80 Å, half of the Cr–Mn pairs at 2.86 Å, none of the bridged Cr–Cr pairs at 3.96 Å and none of the Mn–Mn pairs at 4.13 Å", "energy_meV_per_magnetic_atom": -253}, {"order": "Cr opposed to Mn (spins opposed in none of the Cr–Cr pairs at 2.80 Å, all of the Cr–Mn pairs at 2.86 Å, none of the bridged Cr–Cr pairs at 3.96 Å and none of the Mn–Mn pairs at 4.13 Å)", "energy_meV_per_magnetic_atom": -143}, {"order": "spins opposed in half of the Cr–Cr pairs at 2.80 Å, half of the Cr–Mn pairs at 2.86 Å, all of the bridged Cr–Cr pairs at 3.96 Å and all of the Mn–Mn pairs at 4.13 Å", "energy_meV_per_magnetic_atom": -134}, {"order": "parallel spins", "energy_meV_per_magnetic_atom": 0}]}, "ground_state": {"method": "r²SCAN", "program": "dft", "energy_above_hull_meV_per_atom": 12}, "notes_on_the_results": {"notes": ["By their coarse meshes of k-points, the list's energies can be several meV off.", "The crystal's relaxation began in space group P4/mmm with 5 atoms in the primitive cell, and didn't keep that symmetry.", "Spins are opposed in all of the Cr1–Cr2 pairs at 2.74 Å and in all of the Cr1–Mn pairs at 2.79 Å. The pairs that N bridges at over 140° are Cr–N–Cr at 4.00 Å (171°), all parallel; Mn–N–Mn at 4.03 Å (176°), all parallel; and Cr–N–Cr at 4.03 Å (180°), all opposed.", "This is the lowest state found from nine collinear starts. The list's distances and energies, per Cr or Mn atom, are from rougher runs with fewer k-points, on the structure relaxed from parallel spins. With the two compared states relaxed and with the full k-points, this state lies 317 meV per Cr or Mn atom below parallel spins. The order that is lowest in the list ends 12.1 meV per Cr or Mn atom above this one. The list leaves out further states, from −245 up."]}}